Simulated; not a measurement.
{"formula": "Na2Ba2UO2S4", "space_group": "P-1", "property": "point defect", "of": {"defect": "S on O's site"}, "method": {"name": "HSE06 supercell at one k-point, with the atoms held where r²SCAN left them after a search in PBEsol, and corrected for its size", "program": "VASP 6.6.1, with our DFT code for the band gap and the permittivities, and pydefect 0.10.1 for the correction", "known_error": "This sort of defect wasn't checked systematically, but donors' levels deeper than 0.1 eV were 0.3 eV from measured ones on average, and anion vacancies' 0.5 eV; it binds localised holes less deeply than our study in r²SCAN, by up to 2 eV in the widest gaps."}, "notes": ["Charges from +2 to −2 were calculated, in a supercell of 55 atoms whose images lie 10.6 Å apart. There, at one mean-value k-point, away from Γ, VASP relaxed 15 defect structures with PBEsol, and then, with r²SCAN, the best at each charge that the defect held. A relaxation stops, often at its first step in the second functional, once it is predicted to gain under 4 meV more in the first or 8 meV in the second, and that gain is counted. One that runs out of steps may have up to 50 meV left. The size correction (after Kumagai and Oba) uses a static permittivity of 10.6 to 15.3 by axis.", "An electron that might trap itself beside it wasn't sought. Only the nearest neighbours are listed, so longer bonds may be left out.", "The remaining notes are on the crystal's structure and ground state.", "The gap in r²SCAN is typically 20 to 30% too narrow, by our tests."], "caution": "Some of these results are doubtful; see the notes after them.", "values": {"host_band_gap_eV": 2.56, "stable_charges": [2, 0], "transition_levels": [{"charges": "+2/0", "above_valence_band_eV": 0.59, "below_conduction_band_eV": 1.97}]}, "structure": {"cell": {"a": 6.394, "b": 6.744, "c": 6.793, "alpha": 81.21, "beta": 67.13, "gamma": 72.77}, "sites": [["Na", "2i", 0.1291, 0.4063, 0.2104], ["Ba", "2i", 0.4187, 0.8095, 0.3247], ["U", "1a", 0, 0, 0], ["O", "2i", 0.2353, 0.0845, 0.0445], ["S", "2i", 0.1016, 0.1988, 0.6177], ["S", "2i", 0.319, 0.6576, 0.8196]], "relaxed_in": "r²SCAN", "starting_structure": "a measured one from the Crystallography Open Database"}, "ground_state": {"method": "r²SCAN", "program": "our DFT code", "energy_above_hull_meV_per_atom": 0, "magnetic_order": "none"}, "notes_on_the_results": {"notes": ["VASP then ran HSE06 on four of the defect's structures and on the perfect cell, with the atoms held. Those are the states that were stable in r²SCAN or might become so, and the hybrid hasn't tested any other charge. The valence-band top is the perfect cell's highest level, moved by r²SCAN's step from its k-point to the true top, and the gap of 2.6 eV is HSE06's by our DFT code. These values leave out spin–orbit coupling, which narrows the ground state's gap by 0.07 eV.", "As the Fermi level rises through the gap, the defect's charge goes from +2 to 0. (+2/0) lies 0.59 eV above the valence-band top and 1.97 eV below the conduction-band bottom. It takes more than one electron at once (negative U), and there the charge +1 lies 0.34 eV higher. No negative state was found to be stable in the gap.", "Counting from the valence-band top, the study from r²SCAN's energies, in the same gap, has (+2/+1) at 0.50 eV; (+1/0) at 0.51 eV. That study's energy at a charge of +1 isn't plain r²SCAN's, whose self-interaction tends to spread a carrier. The trapped hole's energy is taken from its orbital, as calculated in the same structure without that carrier.", "At a charge of 0, it has 1 U at 2.42 Å, 1 Na at 2.52 Å and 2 Ba at 2.98 to 3.02 Å, where O had 1 U at 1.90 Å, 1 Na at 2.39 Å and 2 Ba at 2.79 Å, and lies 0.4 Å off the site, and one Na atom has moved 0.8 Å away from the defect's site. At a charge of +2, it has 1 S at 2.08 Å and 1 Na at 2.51 Å, where O had 1 U at 1.90 Å and 1 Na at 2.39 Å (of which 1 U is now 2.57 Å away), and lies 0.6 Å off the site, and one S atom has moved 1.1 Å towards the defect's site.", "At a charge of 0, HSE06 leaves a force of 0.7 eV/Å, net of any in the perfect cell, on an atom, so that state might gain up to some tenths of an eV by relaxing. With self-interaction taken out, the study in r²SCAN traps a hole 0.51 eV from the valence-band top, at a charge of +1. Methods can differ by half an eV or more on such a carrier, even on one structure.", "Much of the conduction-band bottom lies on U, whose 5f levels r²SCAN misplaces, so the defect's levels are less sure than usual.", "HSE06 often makes so wide a gap too narrow, by a few tenths of an eV or, in the widest, by over 2 eV, so levels may lie further from one edge or both than is given, and one just inside the true gap may be missed."]}, "run_times": {"this_property": ["Our DFT code, r²SCAN single point (11 atoms, 36 k-points): 7 s on 4 vCPUs (AMD EPYC).", "Our DFT code, HSE06 single point with band energies (11 atoms, 75 k-points, bands at 4 k-points): 3.0 min on 32 vCPUs (AMD EPYC).", "Our DFT code, r²SCAN single point with band energies (11 atoms, 80 k-points, bands at 4 k-points): 20 s on 4 vCPUs (AMD EPYC).", "Our DFT code, r²SCAN DFPT Γ-point phonons, permittivity and Born charges with their ground state (11 atoms, 120 k-points, 288-point k-mesh for the field's response in a reduced basis, 8×8×8 k-mesh for the sum of the electric susceptibility): 7.3 min on 16 vCPUs (AMD EPYC).", "pydefect, finite-size charge corrections, 23 runs: 2 to 7 s each on 4 vCPUs, summing to 59 s.", "Its runs, timed or not, include those on the perfect crystal, and the semilocal search for the defect's structures."]}}